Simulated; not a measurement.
{"formula": "KBeCrTe3", "space_group": "Cmcm", "property": "Bader charges", "method": {"name": "r²SCAN+rVV10, with Bader's analysis of the density", "program": "our DFT code", "known_error": "In our tests on over 100 crystals, our DFT code's and VASP's mean charges of an element differed by 0.01 e in the median, and by about 0.3 e at most, in perchlorates, where our DFT code's match a calculation with all the electrons."}, "notes": ["Sites are numbered by element in the order of the structure's list, and are given only where an element's atoms differ by 0.05 e or more.", "A Bader charge is not an oxidation state: in a salt it's usually smaller, and in an alloy it also counts how the atoms share the space.", "Our own script averages the atoms' charges, and gives any maximum of the density on a bond between two like atoms of a non-metal or metalloid to those atoms.", "Electrons between the atoms, as in an electride, count as an atom's unless the density has a maximum there.", "The values leave out spin–orbit coupling.", "The remaining notes are on the crystal's structure and ground state.", "r²SCAN+rVV10 can give a metal moments that are too large, or that the real one lacks, and can choose the wrong order."], "caution": "The crystal's structure or ground state is in some doubt; see the notes after the results.", "structure": {"cell": {"a": 4.013, "b": 15.308, "c": 10.688}, "sites": [["K", "4c", 0, 0.2515, 0.25], ["Be", "4c", 0, 0.5376, 0.25], ["Cr", "4a", 0, 0, 0], ["Te", "4c", 0, 0.9403, 0.25], ["Te", "8f", 0, 0.3812, 0.5537]], "relaxed_in": "r²SCAN+rVV10", "starting_structure": "a calculated one from the Open Quantum Materials Database"}, "values": {"mean_charges_e": {"K": 0.8, "Be": 1.54, "Cr": 1.05, "Te": -1.13}, "charges_of_unlike_sites_e": {"Te1": -1.2, "Te2": -1.1}, "mean_basin_volumes_Å3": {"K": 21.9, "Be": 3.1, "Cr": 12.4, "Te": 42.3}}, "ground_state": {"method": "r²SCAN+rVV10", "program": "our DFT code", "energy_above_hull_meV_per_atom": 33, "magnetic_order": "ferromagnetic", "kind_of_order_is_decided_in_this_method": false}, "notes_on_the_results": {"notes": ["The remaining notes are on the crystal's structure and ground state.", "The magnetic order is undecided, since the lowest states are too close to rank with confidence."]}, "run_times": {"this_property": ["Our DFT code, r²SCAN+rVV10 single point with Bader charges (12 atoms, 320 k-points, spin-polarised): 63 s on 16 vCPUs (Intel Xeon)."]}}